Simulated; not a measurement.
{"title": "On bare bixbyite In₂O₃(111), one In atom takes 3 OiPr", "sort": "removal by an acid", "process": "A model of a step in thermal atomic layer etching. Materials and reagents are varied systematically, so this pair needn't be a known or workable etch.", "surface": "bare bixbyite In₂O₃(111). The reacting atom is one of the top In atoms, chosen for its low coordination. It starts with 5 O as neighbours.", "notation": "Each energy is that of its equation's right side less the left, so it's negative where energy is released. What isn't in square brackets is a gas. OiPr is isopropoxide.", "series": [{"series": "On oxides, a metal atom takes 3 OiPr", "what_changes": "the surface", "here": "bare bixbyite In₂O₃(111)"}, {"series": "On the (111) face of a bixbyite oxide, a metal atom takes 3 OiPr", "what_changes": "the compound", "here": "In₂O₃"}, {"series": "On bare bixbyite In₂O₃(111), one In atom takes 3 of an anionic ligand", "what_changes": "the ligand", "here": "OiPr"}, {"series": "On bare bixbyite In₂O₃(111), one In atom takes one OiPr after another", "what_changes": "their number", "here": 3}, {"series": "On oxides, a metal atom takes as many OiPr as its valence", "what_changes": "the surface", "here": "bare bixbyite In₂O₃(111)"}], "method": {"slab": "The slab was cut from the bulk crystal, with 3 trilayers, of which the lowest is held. Its back is bare and relaxed. For this record DFT relaxed all but the 40 held atoms of the slab's 120 (In₄₈O₇₂), in a periodic cell of 14.32 by 14.32 Å at 120° (1.78 nm²) that is 27.5 Å high.", "dft": "Plane-wave PAW DFT in our DFT code, with a cutoff of 570 eV (around which the plane waves fade out), the Γ point alone, Gaussian smearing of 0.02 eV and a dipole correction. Each gas is one molecule in a box, at the same cutoff. Structures were converged on r²SCAN+rVV10's own forces, to 0.03 eV/Å unless a doubt says otherwise, by our optimiser, in which a learned potential only chooses the next point. Each energy is then a single point with a search for lower electronic states, magnetic ones included. The values in HSE06-D3(BJ), rev-vdW-DF2, RPBE and ωB97M-V are such single points on r²SCAN+rVV10's structures, and not those methods' own minima or saddles. RPBE has no dispersion term, so can put a state that dispersion binds, as it does a large adsorbed molecule, far too high.", "search": "Each changed surface was searched with the potential PET-MAD-S 1.6, learned from r²SCAN without spin, with D3(BJ) added, in 432 to 816 relaxations from random starts, short hot dynamics, ligands placed anew, hops of anions and hops of protons. Only forms in which every ligand is whole and bonded to the reacting atom, and no other metal atom has moved by over 1.6 Å, were counted. Those counts include a deeper search, from new starts and with more moves of anions, for the surface with 2 OiPr on its In atom and 2 H on its O atoms, the surface with 3 OiPr on its In atom and 3 H on its O atoms and the surface without its In atom and with 3 H in its place. The vacancy was also searched without the limit on moves, which gained 0.1 eV at most. More starts were then made from these states' forms and their relatives' (with other ligands, or more or fewer, on this slab or a like one), and most were first relaxed and ranked with a second learned potential. Such a start led DFT to the given form of [the surface with 3 OiPr on its In atom and 3 H on its O atoms]. This record's counts and times leave out that ranking, and the starts that weren't kept. Molecules' shapes and spins were searched with the learned potential OrbMol-v2. DFT relaxed the lowest one or few of each, and its own lowest is given. A lower form may exist.", "crystal": "The bulk crystal is In₂O₃ in the space group Ia-3, relaxed in r²SCAN+rVV10, with a 3×3×3 mesh of k-points."}, "known_errors": ["This sort missed our check against whether acetylacetone etches oxide powders continuously, a little or not at all, which tests only an order. Over 9 cases, the energy of an atom's whole removal from one flat face in r²SCAN+rVV10 put 7 of 20 like pairs (35%) in the measured order, where the mark was 75% and chance gives 50%. So these energies alone don't tell which oxides an acid etches. No other acid was tested. Split afterwards, 4 of 6 pairs of one valence were right, but only 3 of the other 14. The likely reason is that these energies lack the entropy of the gas that is used up, and so favour a metal that takes more ligands.", "A search with twice the effort and another seed led DFT to a form of one of the changed surfaces over 0.1 eV lower in 11 of 46 repeated cases (by up to 1.33 eV). Those repeats were made without any deeper search. On halides, slabs with 1.5 to 2.1 times the atoms changed 12 cases' energies by 0.076 eV on average (2.1% of their mean size), and by at most 0.22. VASP, on the same structures and where it found the same total moments, changed 26 cases' energies by 0.035 eV on average (1.3% of their mean size), and by at most 0.18. A finer k-mesh changed 24 cases' energies by 0.007 eV on average (0.2% of their mean size), and by at most 0.08.", "With two or more ligands on the atom, one search alone can miss a far lower form. ", "Molecules and crystals passed our check of the changes between like cases, against measured or tabulated enthalpies, which include the vibrations that these energies lack. r²SCAN+rVV10's mean errors, with their shares of the enthalpies' mean size, were 0.17 eV (5%) for 19 sublimations of halides, 0.10 eV (9%) for 13 gaseous dimers and adducts, 0.31 eV (33%) for 9 gas reactions that each exchange two to four F for Cl (half of it from InF₃ alone) and 0.33 eV (35%) for 4 reactions that form gaseous acetylacetonates. In the first two groups its values mostly lie above the enthalpies. On r²SCAN+rVV10's structures the four shares were 4, 8, 50 and 52% in HSE06-D3(BJ); 11, 10, 39 and 46% in rev-vdW-DF2; 43, 42, 41 and 53% in RPBE; 4, 5, 35 and 24% in ωB97M-V.", "Energies are electronic ones, extrapolated to no smearing, with no zero-point, thermal or entropy terms and no spin–orbit coupling. They hold for this slab and coverage, and the slab's size wasn't varied for this case.", "These are differences between minima. No barrier was calculated, nor any decomposition of the ligands, and each gas is the one written molecule, though some would condense or form larger ones."], "values": [{"quantity": "energy to take up the last ligand from its acid", "definition": "[the surface with 2 OiPr on its In atom and 2 H on its O atoms] + iPrOH → [the surface with 3 OiPr on its In atom and 3 H on its O atoms]", "eV": {"r²SCAN+rVV10": -0.75, "HSE06-D3(BJ)": -0.64, "rev-vdW-DF2": -0.31}}, {"quantity": "energy for the atom to leave with its ligands", "definition": "[the surface with 3 OiPr on its In atom and 3 H on its O atoms] → [the surface without its In atom and with 3 H in its place] + In(OiPr)₃", "eV": {"r²SCAN+rVV10": 4.87, "HSE06-D3(BJ)": 4.57, "rev-vdW-DF2": 3.78}}, {"quantity": "energy of the whole removal from this site", "definition": "[the starting surface] + 3 iPrOH → [the surface without its In atom and with 3 H in its place] + In(OiPr)₃", "eV": {"r²SCAN+rVV10": 1.34, "HSE06-D3(BJ)": 1.41, "rev-vdW-DF2": 1.2, "RPBE": 1.32, "ωB97M-V": 1.42}, "agreement": "The 4 methods with dispersion agree on the sign, and span 0.22 eV, or 16% of r²SCAN+rVV10's value. RPBE, without dispersion, has the same sign as r²SCAN+rVV10."}, {"quantity": "energy of the whole removal from the bulk crystal", "definition": "[one In atom's share of the bulk crystal] + 3 iPrOH → In(OiPr)₃ + 1.5 H₂O", "eV": {"r²SCAN+rVV10": 2.58, "HSE06-D3(BJ)": 2.55, "rev-vdW-DF2": 2.12, "RPBE": 1.64, "ωB97M-V": 2.6}, "agreement": "The 4 methods with dispersion agree on the sign, and span 0.48 eV, or 19% of r²SCAN+rVV10's value. RPBE, without dispersion, has the same sign as r²SCAN+rVV10."}], "notes": ["In the search for the surface with 2 OiPr on its In atom and 2 H on its O atoms, the learned potential met a form 0.39 eV below its own lowest, in which a ligand was no longer bonded to the reacting atom, and which DFT didn't calculate. That form was passed over, so the state may be metastable.", "With 2 OiPr, 2 of the surface's own O have changed site. That state's energy includes this, on which the methods can differ much.", "In the search for the surface with 3 OiPr on its In atom and 3 H on its O atoms, the learned potential met a form 0.68 eV below the given one, in which a ligand was no longer bonded to the reacting atom, and which DFT didn't calculate. That form was passed over, so the state may be metastable.", "With 3 OiPr, 2 of the surface's own O have changed site. That state's energy includes this, on which the methods can differ much."], "states": {"about": "All of these are r²SCAN+rVV10's, unless a key names another method. An atom's number is its place in the cell, and a bonded neighbour is any atom within about 1.3 times the sum of the covalent radii. A slab's gap and edges are those of the whole thin slab at its k-points, surface states and underside included, so they aren't the material's own. Where a molecule has no bound empty level, its LUMO is a state of its box. The dipole is the whole cell's, and is positive where its positive end is on top. Numbers differ from state to state. Positions are those of the reacting atom, its ligands and their bonded neighbours, or of the atoms around a vacancy, with the vacuum along +z.", "each": [{"state": "the starting surface", "formula": "In₄₈O₇₂", "bonded_neighbours_Å": {"In107": "O116 2.10, O78 2.13, O109 2.13, O110 2.15, O89 2.30"}, "bonds_that_tie_it_to_the_surface_Å": {"In107": [2.1, 2.13, 2.13, 2.15, 2.3]}, "bader_charges_e": {"In107": 1.91}, "gap_eV": {"r²SCAN+rVV10": 1.42, "HSE06-D3(BJ)": 2.39}, "band_edges_from_the_vacuum_eV": {"r²SCAN+rVV10": {"highest_filled": -6.51, "lowest_empty": -5.09}, "HSE06-D3(BJ)": {"highest_filled": -7.19, "lowest_empty": -4.8}}, "dipole_e_Å": 0.0, "positions_Å": "O78 5.51 3.12 10.99; O89 3.23 4.23 12.35; In107 5.17 3.21 13.09; O109 6.97 2.15 13.48; O110 5.53 5.29 13.48; O116 3.66 1.83 13.58"}, {"state": "the surface with 2 OiPr on its In atom and 2 H on its O atoms", "formula": "In₄₈C₆H₁₆O₇₄", "other_starts_relaxed_by_dft_lie_higher_by_eV": [0.03, 0.03, 0.71, 0.73, 0.78, 0.87], "bonded_neighbours_Å": {"In107": "O78 2.08, O116 2.08, O89 2.17, O134 2.22, O123 2.28", "H121": "O109 0.96", "H122": "O110 0.96"}, "bonds_that_tie_it_to_the_surface_Å": {"In107": [2.08, 2.08, 2.17]}, "ligands'_bonds_to_metal_atoms_Å": ["OiPr: O123–In102 2.56, O123–In104 2.28, O123–In107 2.28", "OiPr: O134–In93 2.41, O134–In105 2.40, O134–In107 2.22"], "rise_from_its_starting_place_Å": -0.07, "bader_charges_e": {"In107": 1.9, "O123": -1.17, "O134": -1.18, "sum over the ligands": -1.29}, "gap_eV": {"r²SCAN+rVV10": 1.36, "HSE06-D3(BJ)": 2.34}, "dipole_e_Å": 0.75}, {"state": "the surface with 3 OiPr on its In atom and 3 H on its O atoms", "formula": "In₄₈C₉H₂₄O₇₅", "other_starts_relaxed_by_dft_lie_higher_by_eV": [0.28, 0.29, 0.29, 0.38], "bonded_neighbours_Å": {"In107": "O110 2.09, O89 2.18, O78 2.19, O146 2.27, O124 2.34, O135 2.34", "H121": "O116 0.97", "H122": "O118 0.96", "H123": "O109 0.96"}, "bonds_that_tie_it_to_the_surface_Å": {"In107": [2.09, 2.18, 2.19]}, "ligands'_bonds_to_metal_atoms_Å": ["OiPr: O124–In102 2.23, O124–In107 2.34", "OiPr: O135–In93 2.32, O135–In105 2.46, O135–In107 2.34", "OiPr: O146–In106 2.24, O146–In107 2.27"], "rise_from_its_starting_place_Å": 0.15, "bader_charges_e": {"In107": 1.95, "O124": -1.18, "O135": -1.17, "O146": -1.18, "sum over the ligands": -1.97}, "gap_eV": {"r²SCAN+rVV10": 1.13, "HSE06-D3(BJ)": 2.12}, "band_edges_from_the_vacuum_eV": {"r²SCAN+rVV10": {"highest_filled": -5.2, "lowest_empty": -4.07}, "HSE06-D3(BJ)": {"highest_filled": -5.95, "lowest_empty": -3.83}}, "dipole_e_Å": 0.94, "positions_Å": "O78 5.57 3.04 11.15; O89 3.20 4.08 12.29; In93 3.36 -0.13 12.83; In102 3.62 6.18 13.02; In105 1.63 3.01 13.22; In106 9.02 3.02 13.05; In107 5.07 3.47 13.24; O109 9.08 -0.57 14.31; O110 5.67 5.46 13.02; O116 0.88 4.84 14.37; O118 5.39 11.44 14.05; H121 0.24 4.48 14.99; H122 5.48 11.33 15.01; H123 9.09 -1.08 15.13; O124 3.85 4.78 14.75; C125 4.17 5.30 16.03; C126 3.04 6.20 16.51; C127 5.49 6.07 16.06; H128 4.25 4.45 16.72; H129 3.22 6.55 17.52; H130 2.97 7.08 15.85; H131 2.09 5.68 16.47; H132 5.44 6.96 15.43; H133 5.72 6.38 17.08; H134 6.32 5.45 15.70; O135 3.61 1.82 14.05; C136 3.60 1.68 15.52; C137 2.37 2.35 16.11; C138 3.65 0.23 15.97; H139 4.48 2.21 15.89; H140 2.41 2.30 17.20; H141 1.46 1.83 15.78; H142 2.32 3.40 15.82; H143 2.71 -0.27 15.73; H144 3.81 0.20 17.05; H145 4.47 -0.32 15.49; O146 7.02 2.61 13.99; C147 7.06 2.65 15.45; C148 8.31 3.34 15.97; C149 6.95 1.25 16.01; H150 6.19 3.24 15.77; H151 9.21 2.78 15.69; H152 8.28 3.38 17.06; H153 8.41 4.36 15.58; H154 6.17 0.69 15.52; H155 6.73 1.28 17.08; H156 7.90 0.73 15.87"}, {"state": "iPrOH", "formula": "C₃H₈O", "bonded_neighbours_Å": {"H1": "O2 0.96"}, "bader_charges_e": {"H1": 0.55, "O2": -1.11}}, {"state": "the surface without its In atom and with 3 H in its place", "formula": "In₄₇H₃O₇₂", "other_starts_relaxed_by_dft_lie_higher_by_eV": [0.07, 0.17], "bonded_neighbours_Å": {"H120": "O108 1.00", "H121": "O109 0.97", "H122": "O115 0.96", "O108": "H120 1.00, In106 2.19, In99 2.20", "O78": "In60 2.15, In55 2.18, In63 2.21", "O89": "In102 2.10, In105 2.11, In63 2.19", "O109": "H121 0.97, In104 2.14, In102 2.18", "O115": "H122 0.96, In93 2.16, In105 2.16"}, "gap_eV": {"r²SCAN+rVV10": 1.46, "HSE06-D3(BJ)": 2.44}, "dipole_e_Å": 0.03, "positions_Å": "O78 5.58 3.09 11.04; O89 3.15 4.25 12.43; O108 6.95 2.18 13.29; O109 5.50 5.57 13.58; O115 3.37 1.67 13.91; H120 6.40 2.57 12.55; H121 5.46 4.63 13.36; H122 4.22 2.13 13.91"}, {"state": "In(OiPr)₃", "formula": "InC₉H₂₁O₃", "other_starts_relaxed_by_dft_lie_higher_by_eV": [0.08], "bonded_neighbours_Å": {"In1": "O13 1.99, O24 1.99, O2 1.99"}, "bader_charges_e": {"In1": 1.77, "O2": -1.14, "O13": -1.15, "O24": -1.15}, "homo_lumo_gap_eV": {"r²SCAN+rVV10": 4.07, "HSE06-D3(BJ)": 5.22}, "positions_Å": "In1 9.43 10.61 9.59; O2 9.96 9.41 8.09; C3 10.74 8.26 8.39; C4 12.09 8.65 8.98; C5 9.98 7.31 9.29; H6 10.91 7.77 7.42; H7 11.94 9.12 9.96; H8 12.73 7.78 9.13; H9 12.60 9.35 8.33; H10 9.01 7.07 8.86; H11 10.53 6.38 9.45; H12 9.82 7.77 10.28; O13 8.46 12.30 9.21; C14 7.97 12.58 7.89; C15 7.12 13.83 7.99; C16 7.17 11.40 7.34; H17 8.82 12.77 7.22; H18 7.71 14.65 8.41; H19 6.27 13.66 8.65; H20 6.76 14.13 7.01; H21 6.34 11.18 8.01; H22 7.80 10.51 7.25; H23 6.77 11.62 6.35; O24 9.83 10.13 11.48; C25 9.54 11.04 12.53; C26 10.09 10.43 13.81; C27 10.13 12.42 12.26; H28 8.45 11.14 12.63; H29 11.18 10.34 13.73; H30 9.85 11.06 14.67; H31 9.67 9.44 13.97; H32 9.69 12.85 11.35; H33 9.92 13.11 13.08; H34 11.21 12.34 12.14"}, {"state": "H₂O", "formula": "H₂O", "bonded_neighbours_Å": {"H1": "O2 0.96"}, "bader_charges_e": {"H1": 0.57, "O2": -1.14}}]}, "run_times": ["r²SCAN+rVV10 relaxation in our DFT code, with the learned potential PET-MAD choosing the steps, 19 runs (120 to 156 atoms): 43 to 322 s each on 16 vCPUs (AMD EPYC, AMD EPYC 9755, Intel Xeon).", "r²SCAN+rVV10 single point in our DFT code, with a search for lower electronic states, 19 runs (120 to 156 atoms): 70 to 408 s each on 16 vCPUs (AMD EPYC, AMD EPYC 9755, Intel Xeon, Intel Xeon 6975P-C).", "search for low forms with the learned potential PET-MAD and D3(BJ), 8 runs (122 to 156 atoms): 1,105 to 4,929 s each on 16 vCPUs (AMD EPYC, Intel Xeon).", "search for low forms with the learned potential PET-MAD and D3(BJ), 2 runs (120 to 122 atoms): 1,525 to 2,192 s each on 32 vCPUs (AMD EPYC).", "rev-vdW-DF2 single point in our DFT code, with a search for lower electronic states, 5 runs (120 to 156 atoms): 56 to 142 s each on 16 vCPUs (AMD EPYC, AMD EPYC 9755, Intel Xeon 6975P-C).", "RPBE single point in our DFT code, with a search for lower electronic states, 5 runs (120 to 156 atoms): 35 to 127 s each on 16 vCPUs (AMD EPYC, AMD EPYC 9755, Intel Xeon).", "HSE06-D3(BJ) single point in our DFT code, with a search for lower electronic states, 4 runs (120 to 156 atoms): 15 to 31 s each on one H100.", "ωB97M-V single point in our DFT code, with a search for lower electronic states, 2 runs (120 to 122 atoms): 31 to 50 s each on one H200.", "ωB97M-V single point in our DFT code, with a search for lower electronic states, 2 runs (122 to 144 atoms): 39 to 42 s each on one H100.", "search for a molecule's low forms with the learned potential OrbMol-v2, 3 runs (3 to 34 atoms): 8 to 157 s each on 8 vCPUs (AMD EPYC).", "r²SCAN+rVV10 relaxation of a molecule in our DFT code, with the learned potential OrbMol-v2 choosing the steps, 4 runs (3 to 34 atoms): 14 to 274 s each on 16 vCPUs (AMD EPYC, Intel Xeon).", "r²SCAN+rVV10 single point of a molecule in our DFT code, with a search for lower electronic states, 2 runs (3 to 12 atoms): 32 to 40 s each on 8 vCPUs (AMD EPYC).", "rev-vdW-DF2 single point of a molecule in our DFT code, with a search for lower electronic states, 2 runs (3 to 12 atoms): 18 to 24 s each on 8 vCPUs (AMD EPYC).", "RPBE single point of a molecule in our DFT code, with a search for lower electronic states, 2 runs (3 to 12 atoms): 11 to 14 s each on 8 vCPUs (AMD EPYC).", "HSE06-D3(BJ) single point of a molecule in our DFT code, with a search for lower electronic states, 2 runs (3 to 12 atoms): 20 to 32 s each on 8 vCPUs (AMD EPYC).", "a run of our DFT code that needed more memory (12 atoms): 41 s on 8 vCPUs (AMD EPYC).", "ωB97M-V single point of a molecule in our DFT code, with a search for lower electronic states (12 atoms): 16 s on one H200.", "HSE06-D3(BJ) single point in our DFT code, with a search for lower electronic states (122 atoms): 17 s on one H200.", "r²SCAN+rVV10 single point of a molecule in our DFT code, with a search for lower electronic states, 2 runs (34 atoms): 146 to 157 s each on 16 vCPUs (AMD EPYC 9755, Intel Xeon).", "rev-vdW-DF2 single point of a molecule in our DFT code, with a search for lower electronic states (34 atoms): 44 s on 16 vCPUs (AMD EPYC).", "RPBE single point of a molecule in our DFT code, with a search for lower electronic states (34 atoms): 50 s on 16 vCPUs (AMD EPYC).", "HSE06-D3(BJ) single point of a molecule in our DFT code, with a search for lower electronic states (34 atoms): 24 s on one H100.", "ωB97M-V single point of a molecule in our DFT code, with a search for lower electronic states (34 atoms): 26 s on one H100.", "ωB97M-V single point of a molecule in our DFT code, with a search for lower electronic states (3 atoms): 66 s on 8 vCPUs (AMD EPYC).", "r²SCAN+rVV10 single point of the bulk crystal in our DFT code, with a search for lower electronic states (40 atoms): 20 s on 16 vCPUs (AMD EPYC).", "rev-vdW-DF2 single point of the bulk crystal in our DFT code, with a search for lower electronic states (40 atoms): 20 s on 16 vCPUs (Intel Xeon).", "RPBE single point of the bulk crystal in our DFT code, with a search for lower electronic states (40 atoms): 14 s on 16 vCPUs (Intel Xeon).", "HSE06-D3(BJ) single point of the bulk crystal in our DFT code, with a search for lower electronic states (40 atoms): 23 s on one H100.", "ωB97M-V single point of the bulk crystal in our DFT code, with a search for lower electronic states (40 atoms): 45 s on one H200."]}